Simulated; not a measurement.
{"formula": "Ag2BeSnS4", "space_group": "I-4", "property": "electric field gradients and quadrupole couplings", "method": {"name": "r²SCAN", "program": "dft", "known_error": "In our tests on 74 crystals, 83 quadrupole couplings of various elements lay typically 10% from the measured ones, and within 25% four times in five, though small ones can be far off."}, "notes": ["The gradients are for atoms at rest. Vzz is the tensor's principal value of largest size. A coupling is the size of eQVzz/h, for the isotope's tabulated quadrupole moment Q (Stone, IAEA, INDC(NDS)-0833, 2021). A site's number counts its element's sites in the structure's order.", "Spin–orbit coupling is left out, which can move the gradients at and beside Sn. In our tests it moved some heavy elements' by next to nothing, and Bi's in Bi₂Se₃ by over half.", "The remaining notes are on the crystal's structure and ground state.", "r²SCAN puts Cu's and Ag's filled d levels too high, so such a compound's gap is typically 0.6 to 1.1 eV too narrow, and can close."], "structure": {"cell": {"a": 5.734, "c": 10.321}, "sites": [["Ag", "2a", 0, 0, 0], ["Ag", "2c", 0, 0.5, 0.25], ["Be", "2b", 0, 0, 0.5], ["Sn", "2d", 0, 0.5, 0.75], ["S", "8g", 0.2079, 0.2273, 0.6133]], "relaxed_in": "r²SCAN", "starting_structure": "a calculated one from the Alexandria database"}, "values": {"sites": {"Ag1": {"Vzz_1e21_V_per_m2": 6.94, "asymmetry": 0.0}, "Ag2": {"Vzz_1e21_V_per_m2": 3.98, "asymmetry": 0.0}, "Be": {"Vzz_1e21_V_per_m2": 0.012, "asymmetry": 0.0, "isotope": "9Be", "quadrupole_coupling_size_MHz": 0.016, "highest_NQR_line_MHz": 0.008}, "Sn": {"Vzz_1e21_V_per_m2": -1.33, "asymmetry": 0.0}, "S": {"Vzz_1e21_V_per_m2": 11.6, "asymmetry": 0.32, "Vzz_axis": "at 63° to its shortest bond (to Be)", "isotope": "33S", "quadrupole_coupling_size_MHz": 19.5, "highest_NQR_line_MHz": 9.9}}}, "ground_state": {"method": "r²SCAN", "program": "dft", "energy_above_hull_meV_per_atom": 2, "magnetic_order": "none"}, "notes_on_the_results": {"notes": ["By Löwdin's projections, S's p orbital along the axis of Vzz holds 1.35 electrons, and the two across it 1.68 each on average. These counts move charge from anions to cations, so they compare only between sites with like neighbours, and to about 0.03 electron. They can explain a change of tens of percent in a gradient, but no smaller one."]}, "run_times": {"this_property": ["r²SCAN single point with electric field gradients (8 atoms, 245 k-points): 15 s on 4 vCPUs (AMD EPYC).", "r²SCAN single point (8 atoms, 245 k-points): 17 s on 4 vCPUs (AMD EPYC).", "Together these used 2.1 vCPU-minutes."]}}